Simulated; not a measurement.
{"formula": "RbAg2NbSe4", "space_group": "Ama2", "property": "electric field gradients and quadrupole couplings", "method": {"name": "r²SCAN+rVV10", "program": "dft", "known_error": "In our tests on 74 crystals, 83 quadrupole couplings of various elements lay typically 10% from the measured ones, and within 25% four times in five, though small ones can be far off."}, "notes": ["The gradients are for atoms at rest. Vzz is the tensor's principal value of largest size. A coupling is the size of eQVzz/h, for the isotope's tabulated quadrupole moment Q (Stone, IAEA, INDC(NDS)-0833, 2021). A site's number counts its element's sites in the structure's order.", "The remaining notes are on the crystal's structure and ground state.", "r²SCAN+rVV10 puts Cu's and Ag's filled d levels too high, so such a compound's gap is typically 0.6 to 1.1 eV too narrow, and can close."], "caution": "Some of these results are doubtful; see the notes after them.", "structure": {"cell": {"a": 7.944, "b": 19.639, "c": 6.052}, "sites": [["Rb", "4b", 0.25, 0.18, 0], ["Ag", "4a", 0, 0, 0.2944], ["Ag", "4b", 0.25, 0.3831, 0.2409], ["Nb", "4b", 0.25, 0.3847, 0.7406], ["Se", "4b", 0.25, 0.2826, 0.521], ["Se", "4b", 0.25, 0.4882, 0.5068], ["Se", "8c", -0.005, 0.3792, 0.9683]], "relaxed_in": "r²SCAN+rVV10", "starting_structure": "a guess, made by putting other elements into another crystal's structure, and relaxing or resizing it with learned potentials"}, "values": {"sites": {"Rb": {"Vzz_1e21_V_per_m2": -2.05, "asymmetry": 0.44, "isotope": "87Rb", "quadrupole_coupling_size_MHz": 6.62, "highest_NQR_line_MHz": 3.42}, "Ag1": {"Vzz_1e21_V_per_m2": -5.41, "asymmetry": 0.65}, "Ag2": {"Vzz_1e21_V_per_m2": -4.45, "asymmetry": 0.22}, "Nb": {"Vzz_1e21_V_per_m2": -1.57, "asymmetry": 0.06, "Vzz_axis": "at 47° to its shortest bond (to Se)", "isotope": "93Nb", "quadrupole_coupling_size_MHz": 12.1, "highest_NQR_line_MHz": 2.02}, "Se1": {"Vzz_1e21_V_per_m2": 9.99, "asymmetry": 0.2}, "Se2": {"Vzz_1e21_V_per_m2": 6.28, "asymmetry": 0.1}, "Se3": {"Vzz_1e21_V_per_m2": 6.7, "asymmetry": 0.99}}}, "ground_state": {"method": "r²SCAN+rVV10", "program": "dft", "energy_above_hull_meV_per_atom": 5, "magnetic_order": "none"}, "notes_on_the_results": {"notes": ["Among the atoms of Nb, Vzz lies along 2 different directions.", "By Löwdin's projections, Nb's d orbitals hold 4.10 electrons, and dxy + dx²−y² − (dxz + dyz)/2 − dz² is −0.04, with z along the axis of Vzz. These counts move charge from anions to cations, so they compare only between sites with like neighbours, and to about 0.03 electron. A positive imbalance makes Vzz more positive, but uneven p orbitals, which aren't counted, often outweigh it.", "Where the asymmetry is near 1, Vzz's sign and axis say little."]}, "run_times": {"this_property": ["r²SCAN+rVV10 single point with electric field gradients (16 atoms, 96 k-points): 16 s on 16 vCPUs (AMD EPYC).", "r²SCAN+rVV10 single point (16 atoms, 96 k-points): 38 s on 16 vCPUs (Intel Xeon).", "Together these used 14 vCPU-minutes."]}}